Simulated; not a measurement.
{"property": "adsorption energy", "adsorbate": "pyrrole", "adsorbate_name": "pyrrole", "adsorbate_formula": "C4H5N", "surface": "TiN(111), with a full layer of O in the places of the next N, and H on one O in three", "series": ["Adsorption of aromatic rings on TiN(111), with a full layer of O in the places of the next N, and H on one O in three, changing the ring", "Adsorption of pyrrole on the metals, nitrides and oxides that meet in selective deposition, changing the surface", "Adsorption of pyrrole on TiN(111), changing how the surface is ended"], "definition": "The energy of the slab with one adsorbate, less those of the relaxed clean slab and the free adsorbate, so that a negative one means binding. It has no zero-point, thermal or spin–orbit term.", "method": "Plane-wave PAW DFT, with a dipole correction and Gaussian smearing of 0.2 eV, extrapolated to none. r²SCAN+rVV10 relaxed the slabs at a cutoff of 570 eV with a shifted 2×2 mesh, and their energies are single points with a shifted 3×3 mesh. rev-vdW-DF2 and vdW-DF2 each relaxed the lowest structure and its references again, with no search of its own (so a looser form may be lower in it) and with the slab scaled to its own lattice, at 510 eV (570 for vdW-DF2). The free adsorbate is in a box, at Γ with 0.01 eV of smearing, relaxed from a conformer that the learned potential OrbMol chose. The DFT code's cutoffs are the middle of a smooth edge, and its single points have its search for lower electronic states. The slab's runs have no spin.", "slab": "The slab was cut from the bulk crystal, with 7 atomic layers, of which 4 are Ti. The lowest 3 are held at the bulk's places. A held layer of O covers its back. Its cell has 48 Ti, 36 N, 24 O and 4 H, and one adsorbate on one side, which is 1.08 per nm².", "search": "The learned potential PET-MAD with D3 and another learned potential proposed poses from 240 starts and 52 further moves. DFT took a few steps in 10 trials, and went on to relax 4. The search was for the whole molecule, and didn't look for its reactions, whose products may lie much lower. Starts were put in contact, so a barrier may lie between the gas and a structure here.", "known_errors": "This sort of face wasn't checked against measurements. On others r²SCAN+rVV10 mostly bound small adsorbates too strongly, with mean errors of 23% for atoms, radicals and CO on bare metals, 31% for other molecules there and 41% on bare conducting compounds. Against the RPA on its own structures, on Cu, Ru, Mo and TiN, r²SCAN+rVV10 bound molecules more strongly by 0.42 eV on average (44%, in 38 cases), and atoms and radicals by 0.45 eV (12%, in 17). rev-vdW-DF2 did so by 21% and 13%. In 70 random cases, two searches that were at least as thorough as this one differed by over 0.05 eV in five (by up to 1.2 eV, or about 50%), and in a sixth only one of them found a minimum with the molecule whole. So a lower structure is missed in a few per cent or more. In 25 cases, 1.3 to 2 times the area moved the energy by 0.02 eV on average (1%), and 0.19 at most. On ten metallic faces two more held layers moved CO's and O's energies by 0.06 eV on average (2%), and by 0.13 at most.", "notes": ["The full, ordered layer is an idealised ending."], "adsorption_energy_eV": {"r²SCAN+rVV10": -0.67, "rev-vdW-DF2": -0.61, "vdW-DF2": -0.56}, "agreement": "The 3 functionals agree on the sign. They span 0.11 eV, or 16% of r²SCAN+rVV10's value.", "log10_of_the_desorption_rate_per_s": {"about": "Only an estimate, which takes the binding energy for the barrier. Its prefactor of 1e16 per second is assumed, and could be off by two or three powers of ten. Each 0.1 eV of error in the energy is about another, and r²SCAN+rVV10 mostly binds too strongly, so the true rate is probably higher, and may lie outside the range. A reaction may come first.", "150 °C": {"r²SCAN+rVV10": 8, "range_over_the_functionals": [8, 9]}, "300 °C": {"r²SCAN+rVV10": 10, "range_over_the_functionals": [10, 11]}}, "in_r²SCAN+rVV10": {"geometry": {"about": "A bond here is a distance within 0.4 Å of the sum of two covalent radii, or 0.3 Å with H.", "binding": "No atom of it is within bonding distance of the surface. It donates 1 hydrogen bond and accepts 1 hydrogen bond.", "hydrogen_bonds_ang": [{"adsorbate N–H···O": 2.04}, {"surface O–H···N": 2.39}], "height_of_its_lowest_N_over_the_outermost_O_ang": 2.55, "its_most_changed_bonds_free_and_adsorbed_ang": {"N–H": [[1.003, 1.013]]}, "largest_move_in_the_slab_but_for_H_ang": {"O": 0.03}, "shortest_distance_to_its_periodic_images_ang": 6.18}, "parts_of_the_energy_eV": {"straining_the_slab": 0.03, "straining_the_adsorbate": 0.04, "between_its_periodic_images_without_the_slab": 0.0, "joining_the_two_in_those_shapes": -0.74}, "rVV10's_term_within_the_whole_eV": -0.3, "bader_charges_e": {"net_on_the_adsorbate's_atoms": 0.03, "at_its_closest_bonds_before_and_after": {"adsorbate H (which had bonds to 1 N)": [0.42, 0.47], "surface O (which had bonds to 3 Ti)": [-1.23, -1.25], "surface H (which had bonds to 1 O)": [0.61, 0.62], "adsorbate N (which had bonds to 2 C and 1 H)": [-1.3, -1.31]}}, "dipole_of_the_free_adsorbate_debye": 1.89, "work_function_clean_and_covered_eV": [3.53, 3.88], "structure": {"about": "In Å, from the slab's nearest atom, with z along the outward normal.", "cell_ang": [[10.347, 0.0, 0.0], [-5.174, 8.961, 0.0], [0.0, 0.0, 31.0]], "adsorbate": ["C 2.65 -1.90 3.32", "C 3.30 -0.65 3.45", "C 2.44 0.31 2.97", "N 1.29 -0.32 2.57", "C 1.41 -1.67 2.76", "H 3.04 -2.87 3.61", "H 4.28 -0.46 3.85", "H 2.56 1.37 2.83", "H 0.60 0.08 1.95", "H 0.62 -2.34 2.47"], "nearest_atoms_of_the_slab": ["O 0.00 0.00 0.00", "H 2.59 -1.62 1.05", "O 0.01 -2.99 -0.01", "O 2.59 1.49 -0.02", "O 2.61 -1.51 0.08", "H -0.01 3.03 1.06", "Ti 0.91 1.42 -1.05", "Ti 0.80 -1.50 -1.04", "O 0.01 2.99 0.10", "H 5.19 2.96 1.06", "H -2.62 -1.51 1.06", "Ti -1.68 0.07 -1.03", "O 2.59 -4.49 -0.02"]}}, "as_the_other_functionals_relaxed_it": {"rev-vdW-DF2": {"lattice_longer_by_percent": 0.1, "binding": "No atom of it is within bonding distance of the surface. It donates 1 hydrogen bond.", "distance_from_its_C_to_H_ang": 2.01}, "vdW-DF2": {"lattice_longer_by_percent": 2.5, "binding": "No atom of it is within bonding distance of the surface. It donates 1 hydrogen bond.", "distance_from_its_C_to_H_ang": 2.18}}, "orbital_levels_from_the_vacuum_eV": {"about": "An empty level within 1.2 eV of the vacuum is left out.", "r²SCAN+rVV10": {"free_adsorbate": {"highest_filled": -5.29}}}, "runs_below": "They are those on the slab with its adsorbate, and any that ran out of memory. The references' had like inputs, and are left out with their warnings. The first steps were stopped after six on purpose, which the DFT code can call a failure.", "run_times": ["relaxations with a learned potential, and not DFT (122 atoms): 42 s on one shared H100.", "search for poses with the learned potential PET-MAD-S 1.6.0 and D3 (122 atoms): 1,835 s on 16 vCPUs (AMD EPYC).", "r²SCAN+rVV10 first steps from several poses in the DFT code, 3 runs (122 atoms): 445 to 1,085 s each on 8 vCPUs (AMD EPYC).", "r²SCAN+rVV10 relaxation, 4 runs (122 atoms): 577 to 1,009 s each on 8 vCPUs (AMD EPYC).", "run in the DFT code that needed more memory, 2 runs: 444 to 566 s each on 8 vCPUs (AMD EPYC).", "r²SCAN+rVV10 single point (122 atoms): 409 s on 16 vCPUs (AMD EPYC).", "r²SCAN+rVV10 single point, 2 runs (122 atoms): 611 to 648 s each on 8 vCPUs (AMD EPYC).", "rev-vdW-DF2 relaxation (122 atoms): 471 s on 8 vCPUs (AMD EPYC).", "rev-vdW-DF2 single point (122 atoms): 141 s on 8 vCPUs (AMD EPYC).", "vdW-DF2 relaxation (122 atoms): 936 s on 8 vCPUs (AMD EPYC).", "vdW-DF2 single point (122 atoms): 71 s on 16 vCPUs (AMD EPYC)."]}